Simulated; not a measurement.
{"formula": "LiGaH3", "space_group": "P2_1/c", "property": "refractive index and optical absorption", "method": {"name": "r²SCAN by independent particles, moved to HSE06's gap, without excitons, local fields, phonons or spin–orbit coupling", "program": "dft", "known_error": "In our tests on 54 crystals with direct gaps over 1.2 eV, it missed the refractive index measured below the gap by 3% on average, while Abbe numbers were about a quarter too high, and absorption near the edge was often only half the measured."}, "notes": ["The onsets share the error of HSE06's gap. In our tests on 150 semiconductors to which it gave 1 to 4 eV, HSE06 missed the measured gap by 0.3 eV on average, and was up to about 1 eV too narrow in ionic ones.", "Coordinates of k are in the reciprocal axes of the conventional cell.", "The remaining notes are on the crystal's structure and ground state.", "The gap in r²SCAN is typically 20 to 30% too narrow, by our tests."], "structure": {"cell": {"a": 5.75, "b": 4.677, "c": 9.037, "beta": 105.1}, "sites": [["Li", "4e", 0.1566, 0.0696, 0.1733], ["Ga", "4e", 0.3316, 0.6228, 0.4163], ["H", "4e", 0.1315, 0.7293, 0.5009], ["H", "4e", 0.1536, 0.0688, 0.7838], ["H", "4e", 0.3996, 0.6092, 0.8281]], "relaxed_in": "r²SCAN", "starting_structure": "a calculated one from the Alexandria database"}, "values": {"refractive_index_at_long_wavelengths": 1.92, "electronic_permittivity": 3.68, "refractive_index_at_589_nm": 1.99, "refractive_index_at_589_nm_by_polarisation": {"along b": 1.93, "at 19° from c": 1.96, "at 35° from a": 2.06}, "birefringence_at_long_wavelengths": 0.11, "birefringence_at_589_nm": 0.129, "abbe_number": 19, "onset_of_direct_absorption_at_1_per_μm_eV": 4.69, "onset_above_band_gap_eV": 0.73, "onset_of_direct_absorption_at_10_per_μm_eV": 4.92, "direct_absorption_at_589_nm_per_μm": 0, "efficiency_of_an_ideal_solar_cell_0.5_μm_thick_by_direct_absorption_percent": 0.0}, "ground_state": {"method": "r²SCAN", "program": "dft", "energy_above_hull_meV_per_atom": 20, "magnetic_order": "none"}, "notes_on_the_results": {"notes": ["Every transition is moved up by 0.49 eV, which makes the least direct gap 4.65 eV, as in HSE06. The band gap in HSE06 is 3.96 eV, and without phonons nothing is absorbed between the two.", "The transition across r²SCAN's least direct gap, at a point near k = (0, 0.43, 0), is weak: its Kane energy 2|p|²/m is 0.97 eV, as a mean over polarisations. That is summed over the 2 transitions within about 0.03 eV of the lowest. The first transition at that point whose mean Kane energy is 1 eV or more lies 0.14 eV higher.", "Some polarisation reaches 1 per μm at 4.66 eV, and at 4.83 eV all of them do, a spread of 0.17 eV. The first polarisation lies at 18° from c and the last along b, 90° apart.", "Up to 12 eV, the mean ε₂, smoothed by 0.1 eV, has peaks of 6.1 at 5.5 eV and 7.9 at 7.4 eV."]}, "run_times": {"this_property": ["HSE06 single point with band energies (20 atoms, 24 k-points, bands at 8 k-points): 12 s on 16 vCPUs (Intel Xeon).", "r²SCAN single point with independent-particle optics (20 atoms, 72 k-points, 36-point k-mesh for the optics, 92 bands, k·p interpolation between the k-points): 65 s on 4 vCPUs (Intel Xeon).", "r²SCAN single point with independent-particle optics (20 atoms, 72 k-points, 1 k-point for the optics, 33 empty bands): 18 s on 4 vCPUs (Intel Xeon).", "Together these used 8.7 vCPU-minutes."]}}